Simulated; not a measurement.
{"material": "amorphous SiO₂/largely crystalline HfO₂ with an oxide layer of 50% B and 50% Dy", "family": "dipole layers between amorphous silica and largely crystalline hafnia", "design": {"dopant": "B", "codopant": "Dy", "share": 50}, "added_cations_1e14_per_cm2": {"B": 3.63, "Dy": 3.63}, "method": "Learned potentials made this structure. NEP89 quenched the two films, and PET-MAD relaxed them, and then, with every mass set to 25 u, melted the middle of the stack at 5000 K, held it at 3200 K for 4.5 ps, cooled it to 1400 K in 9 ps and then to 100 K, and relaxed it. r²SCAN in our DFT code at 500 eV (PAW, Γ point, dipole correction) then relaxed it for up to 12 steps, towards 0.12 eV/Å. Atoms tagged 0 stayed where the potentials put them, and those tagged 2 moved as one body. The undoped stacks' and crystalline oxides' values were calculated beforehand in our DFT code, with the same PAW files. A threshold shift is the vacuum step of a blank, which is the same stack with a layer of HfO₂, less this stack's. The learned potential is poor for open 4f shells, so it melted Y in place of Dy, and only the DFT relaxation tells the two apart. There Dy is trivalent, with its 4f electrons held in the core, so their levels are left out of the gap.", "check_against_measurements": "This method missed its check: for six elements, differences between mean shifts were 0.32 V off, where 0.25 was allowed and predicting no change gives 0.44. That supports a large change's direction, and not its size. The other quantities are unchecked. No measured shift was compared for B. Measured with Dy alone, in other stacks: about −0.25 V from a 1 nm cap, of which an unknown share reached the interface (Van Elshocht et al., Journal of Vacuum Science and Technology B 27, 209, 2009).", "limits": "There is no silicon channel, gate metal or fixed charge, and the layer was put at the interface by hand. The potentials have no explicit long-range electrostatics. PET-MAD's energies favour large dipoles more than r²SCAN's do, so it probably exaggerates differences between layers. The slab's free faces can set its gap. The melt's height is fixed by an assumed volume for each oxide, which the added thickness mostly repeats.", "note": "This is one small glass. Its step scatters from glass to glass by 0.6 to 1.2 V, depending on the layer, so only the mean of many is a prediction. A state's shares are as our DFT code divides it among the atoms, and another division would give other shares.", "caution": "Some of these results are doubtful; see the notes after them.", "zero_of_the_shifts": "The blank only adds HfO₂ to HfO₂, which should shift nothing, yet its vacuum step lies 0.26 ± 0.05 V from that of the stack with no layer, for an unknown cause. So the zero of these shifts is unsure by about that much, and those from the blank were mostly more negative than the measured ones.", "threshold_shift_of_all_cells_V": {"mean": -0.361, "standard_error": 0.077, "cells": 128, "mean_from_the_stack_with_no_layer": -0.097}, "r2SCAN": {"vacuum_step_hafnia_less_silica_eV": 0.843, "slab_gap_eV": 3.313, "highest_filled_state_shares": {"Si": 0.0, "O": 0.95, "Hf": 0.05, "Dy": 0.0, "B": 0.0}, "lowest_empty_state_shares": {"Si": 0.31, "O": 0.67, "Hf": 0.01, "Dy": 0.01, "B": 0.01}, "threshold_shift_V": -2.627, "largest_force_left_eV_per_angstrom": 0.093, "dopants": {"B": {"effective_coordination_number": 3.18, "oxygen_bond_angstrom": 1.406, "share_of_its_oxygens_on_Si": 0.54, "share_of_its_oxygens_on_Hf": 0.46}, "Dy": {"effective_coordination_number": 4.61, "oxygen_bond_angstrom": 2.201, "share_of_its_oxygens_on_Si": 0.21, "share_of_its_oxygens_on_Hf": 0.84}}, "Si_O_Si_bridges": 41, "oxygens_on_one_Si": 13, "O_O_bonds": 0}, "structure_from_the_learned_potentials": {"cell_angstrom": [10.5, 10.5, 29.0], "elements": "Si Si Si O O Si O Si O O O O O Si O Si O Si O O O Si O O Si O O O O O Si Si Si O Si Si O Si O O O O Si O Si O O O O O Si Si O O O Si Si O O O Si O O Si O O O O O O O O O O Hf O Hf Hf Hf O O Hf O O O O O O Hf Hf O Hf Hf O O Hf Hf O O Hf Hf Hf O O O Hf O Hf O Hf Hf O O O O O Hf O O Hf O O O O O O O O O O Hf O O O O O Hf O O Hf O O O Hf O O Dy O O O O O O O Dy Dy Dy O B O B B O B", "tags": "01111111100001010101110111110010001100111110011111000000000100001001011121112222112112211221212212122121211122121112112211112121121122212122222111111111111111111111", "positions_angstrom": [[6.223, 4.49, 6.59], [6.25, 4.258, 9.717], [8.507, 2.432, 10.61], [5.031, 4.994, 12.953], [2.422, 5.4, 14.412], [1.287, 5.548, 10.938], [0.972, 4.907, 9.487], [9.844, 6.249, 13.317], [0.126, 5.53, 12.106], [4.187, 0.811, 5.94], [7.568, 8.087, 6.041], [6.368, 3.982, 8.118], [7.666, 4.291, 5.842], [3.952, 8.185, 11.507], [9.73, 7.758, 7.522], [5.484, 0.381, 11.582], [4.166, 2.169, 8.134], [8.573, 0.605, 13.279], [9.373, 4.705, 7.777], [8.721, 1.666, 12.044], [5.146, 9.29, 12.117], [2.896, 6.92, 14.2], [4.89, 8.663, 6.395], [9.801, 7.868, 13.098], [6.748, 8.558, 12.609], [6.874, 5.734, 9.95], [7.184, 7.986, 11.15], [6.858, 0.146, 10.785], [3.679, 10.112, 8.233], [10.27, 10.38, 7.25], [7.499, 0.176, 9.271], [9.988, 9.17, 8.264], [6.169, 7.696, 6.85], [6.127, 0.39, 8.415], [6.34, 7.233, 9.958], [4.092, 4.326, 11.845], [9.416, 6.224, 5.493], [9.2, 7.764, 5.988], [9.696, 3.407, 10.175], [3.754, 2.815, 12.426], [3.433, 7.267, 12.671], [8.325, 5.611, 13.631], [1.386, 8.676, 10.413], [8.571, 9.499, 8.941], [10.389, 3.931, 8.789], [4.772, 7.353, 10.408], [8.452, 1.46, 9.313], [7.09, 3.208, 10.635], [1.489, 7.1, 10.565], [7.474, 9.923, 13.058], [9.216, 4.729, 6.146], [3.746, 9.859, 6.613], [6.428, 7.874, 8.474], [5.076, 3.48, 5.985], [2.205, 9.547, 6.072], [0.645, 10.102, 5.917], [0.906, 2.618, 6.247], [0.977, 9.071, 8.884], [0.717, 1.18, 5.445], [4.769, 4.204, 10.353], [3.995, 2.358, 6.514], [5.842, 6.102, 6.552], [2.51, 2.918, 6.121], [4.596, 0.791, 8.896], [4.427, 0.895, 10.496], [0.59, 2.769, 7.867], [10.373, 3.712, 5.571], [2.868, 9.186, 10.861], [10.183, 8.895, 5.222], [6.473, 7.632, 13.802], [5.458, 1.237, 12.957], [2.619, 4.919, 11.54], [9.799, 4.7, 21.956], [8.055, 3.334, 19.834], [0.914, 4.92, 18.438], [2.799, 5.906, 18.234], [1.05, 0.565, 22.249], [6.299, 8.473, 23.346], [2.795, 3.227, 23.348], [6.299, 9.947, 21.957], [4.551, 3.47, 19.507], [9.777, 2.276, 19.529], [6.298, 1.975, 21.763], [0.871, 0.837, 20.098], [4.568, 8.651, 19.867], [4.547, 1.93, 23.721], [1.048, 1.935, 23.721], [4.724, 0.872, 20.088], [8.092, 4.962, 18.306], [9.798, 3.229, 23.349], [2.8, 9.95, 21.963], [9.797, 7.602, 19.702], [6.295, 3.225, 23.348], [2.168, 3.608, 17.354], [1.049, 7.183, 23.722], [9.802, 8.478, 23.35], [2.991, 9.023, 15.987], [2.799, 1.977, 21.763], [9.845, 6.328, 18.14], [4.548, 0.563, 22.248], [4.546, 5.812, 22.242], [6.275, 2.333, 19.525], [6.302, 7.223, 21.759], [4.618, 6.137, 20.081], [8.044, 1.93, 23.72], [4.698, 10.136, 18.458], [10.133, 5.853, 14.916], [0.898, 10.192, 18.4], [8.049, 7.18, 23.715], [1.048, 5.816, 22.246], [6.345, 7.608, 19.716], [1.044, 4.377, 23.775], [8.062, 8.664, 20.328], [6.3, 6.393, 18.056], [2.827, 0.526, 18.247], [4.547, 4.371, 23.769], [4.76, 5.02, 18.208], [4.562, 4.665, 16.205], [9.804, 1.979, 21.765], [2.799, 8.476, 23.348], [3.216, 8.498, 17.82], [4.417, 2.407, 14.702], [1.147, 8.559, 19.576], [8.064, 0.636, 19.882], [8.047, 4.373, 23.771], [8.044, 6.118, 20.042], [9.801, 9.95, 21.962], [4.64, 10.157, 16.108], [1.437, 2.471, 14.844], [6.298, 4.697, 21.956], [2.88, 7.376, 19.618], [0.919, 3.473, 19.82], [4.55, 7.178, 23.715], [2.797, 7.227, 21.761], [9.809, 7.229, 21.762], [6.754, 9.383, 18.593], [8.047, 5.812, 22.244], [1.049, 6.129, 20.134], [2.795, 4.699, 21.96], [8.048, 0.562, 22.248], [4.551, 9.62, 23.773], [8.047, 9.622, 23.774], [1.051, 9.625, 23.778], [2.793, 3.743, 15.482], [9.98, 10.246, 13.462], [8.273, 1.277, 14.715], [5.871, 5.813, 14.796], [10.229, 1.271, 17.787], [1.228, 10.01, 16.331], [5.928, 1.263, 17.812], [7.921, 5.268, 15.988], [4.108, 7.318, 15.224], [1.851, 8.101, 14.522], [9.708, 3.795, 17.957], [0.038, 1.196, 15.641], [2.748, 2.242, 19.556], [6.048, 1.204, 15.735], [0.33, 9.306, 11.477], [8.776, 5.514, 15.001], [6.477, 3.801, 17.975], [10.268, 9.09, 12.707], [4.489, 2.198, 13.367], [9.362, 9.382, 18.61], [8.063, 9.74, 19.314]]}, "structure_after_r2SCAN": {"cell_angstrom": [10.5, 10.5, 29.0], "elements": "Si Si Si O O Si O Si O O O O O Si O Si O Si O O O Si O O Si O O O O O Si Si Si O Si Si O Si O O O O Si O Si O O O O O Si Si O O O Si Si O O O Si O O Si O O O O O O O O O O Hf O Hf Hf Hf O O Hf O O O O O O Hf Hf O Hf Hf O O Hf Hf O O Hf Hf Hf O O O Hf O Hf O Hf Hf O O O O O Hf O O Hf O O O O O O O O O O Hf O O O O O Hf O O Hf O O O Hf O O Dy O O O O O O O Dy Dy Dy O B O B B O B", "tags": "01111111100001010101110111110010001100111110011111000000000100001001011121112222112112211221212212122121211122121112112211112121121122212122222111111111111111111111", "positions_angstrom": [[6.223, 4.49, 6.59], [6.296, 4.278, 9.712], [8.525, 2.426, 10.556], [5.087, 5.032, 12.894], [2.428, 5.449, 14.292], [1.354, 5.558, 10.855], [1.005, 4.904, 9.416], [9.882, 6.27, 13.18], [0.167, 5.563, 11.971], [4.187, 0.811, 5.94], [7.568, 8.087, 6.041], [6.368, 3.982, 8.118], [7.666, 4.291, 5.842], [4.027, 8.179, 11.449], [9.73, 7.758, 7.522], [5.534, 0.38, 11.551], [4.166, 2.169, 8.134], [8.665, 0.608, 13.197], [9.373, 4.705, 7.777], [8.809, 1.635, 11.94], [5.215, 9.289, 12.06], [2.918, 6.957, 14.105], [4.89, 8.663, 6.395], [9.808, 7.888, 12.991], [6.838, 8.58, 12.561], [6.984, 5.73, 9.917], [7.27, 8.006, 11.101], [6.904, 0.171, 10.748], [3.679, 10.112, 8.233], [10.27, 10.38, 7.25], [7.514, 0.196, 9.239], [9.988, 9.17, 8.264], [6.169, 7.696, 6.85], [6.127, 0.39, 8.415], [6.417, 7.219, 9.951], [4.143, 4.362, 11.802], [9.416, 6.224, 5.493], [9.2, 7.764, 5.988], [9.706, 3.422, 10.159], [3.841, 2.835, 12.337], [3.482, 7.256, 12.576], [8.372, 5.621, 13.443], [1.47, 8.672, 10.38], [8.571, 9.499, 8.941], [10.389, 3.931, 8.789], [4.857, 7.314, 10.388], [8.459, 1.488, 9.23], [7.107, 3.193, 10.61], [1.59, 7.095, 10.458], [7.544, 9.956, 12.984], [9.216, 4.729, 6.146], [3.746, 9.859, 6.613], [6.428, 7.874, 8.474], [5.076, 3.48, 5.985], [2.205, 9.547, 6.072], [0.645, 10.102, 5.917], [0.906, 2.618, 6.247], [0.977, 9.071, 8.884], [0.717, 1.18, 5.445], [4.81, 4.266, 10.301], [3.995, 2.358, 6.514], [5.842, 6.102, 6.552], [2.51, 2.918, 6.121], [4.596, 0.791, 8.896], [4.453, 0.888, 10.486], [0.59, 2.769, 7.867], [10.373, 3.712, 5.571], [2.966, 9.179, 10.77], [10.183, 8.895, 5.222], [6.564, 7.685, 13.764], [5.52, 1.246, 12.902], [2.662, 4.911, 11.465], [9.916, 4.844, 21.674], [8.178, 3.472, 19.583], [1.004, 5.043, 18.194], [2.901, 6.01, 17.976], [1.167, 0.709, 21.968], [6.416, 8.617, 23.064], [2.912, 3.37, 23.067], [6.416, 10.091, 21.675], [4.668, 3.593, 19.312], [9.896, 2.403, 19.283], [6.415, 2.118, 21.482], [1.007, 0.971, 19.819], [4.668, 8.765, 19.557], [4.664, 2.074, 23.44], [1.166, 2.079, 23.44], [4.826, 0.997, 19.816], [8.204, 5.062, 18.066], [9.916, 3.372, 23.067], [2.917, 10.094, 21.681], [9.895, 7.742, 19.428], [6.413, 3.369, 23.066], [2.233, 3.658, 17.156], [1.166, 7.327, 23.44], [9.919, 8.622, 23.069], [3.055, 9.158, 15.753], [2.916, 2.121, 21.481], [9.947, 6.45, 17.87], [4.665, 0.707, 21.966], [4.663, 5.955, 21.96], [6.391, 2.459, 19.294], [6.419, 7.367, 21.478], [4.734, 6.28, 19.805], [8.162, 2.074, 23.438], [4.787, 10.271, 18.206], [10.175, 5.842, 14.758], [1.035, 10.306, 18.152], [8.167, 7.324, 23.433], [1.165, 5.96, 21.964], [6.464, 7.745, 19.429], [1.162, 4.521, 23.493], [8.169, 8.808, 20.053], [6.387, 6.517, 17.748], [2.947, 0.688, 17.946], [4.664, 4.515, 23.488], [4.868, 5.132, 18.025], [4.619, 4.716, 16.032], [9.922, 2.123, 21.483], [2.916, 8.619, 23.067], [3.182, 8.657, 17.581], [4.51, 2.453, 14.613], [1.24, 8.7, 19.358], [8.172, 0.768, 19.586], [8.164, 4.516, 23.489], [8.138, 6.265, 19.756], [9.918, 10.094, 21.68], [4.76, 10.213, 15.867], [1.592, 2.517, 14.584], [6.415, 4.841, 21.675], [2.961, 7.494, 19.354], [1.013, 3.618, 19.581], [4.667, 7.322, 23.433], [2.914, 7.371, 21.48], [9.926, 7.373, 21.481], [6.872, 9.507, 18.296], [8.164, 5.956, 21.962], [1.15, 6.273, 19.85], [2.912, 4.843, 21.678], [8.165, 0.705, 21.967], [4.668, 9.764, 23.492], [8.164, 9.766, 23.492], [1.168, 9.769, 23.497], [2.888, 3.787, 15.326], [10.056, 10.251, 13.396], [8.374, 1.349, 14.583], [5.93, 5.883, 14.76], [10.355, 1.387, 17.558], [1.312, 10.16, 16.059], [6.014, 1.393, 17.576], [7.966, 5.253, 15.793], [4.138, 7.376, 15.097], [1.876, 8.161, 14.336], [9.818, 3.902, 17.684], [0.128, 1.349, 15.452], [2.848, 2.385, 19.292], [6.186, 1.245, 15.544], [0.461, 9.308, 11.463], [8.819, 5.503, 14.815], [6.569, 3.918, 17.759], [10.353, 9.092, 12.666], [4.563, 2.231, 13.293], [9.478, 9.506, 18.323], [8.176, 9.871, 19.025]]}, "notes_on_the_results": {"known_limit": "Where our DFT code holds a lanthanide's 4f shell in the core, it uses pslibrary's PAW files with an added f projector. That projector was set by agreement with VASP, so a repeat in VASP isn't wholly independent. "}, "run_times": ["melt and quench of 2 cells with the learned potential PET-MAD, 64 runs (164 atoms): 2,063 to 5,415 s each on 4 vCPUs (AMD EPYC, Intel Xeon).", "r²SCAN relaxation in our DFT code, 128 runs (164 atoms): 121 to 945 s each on 16 vCPUs (AMD EPYC, Intel Xeon).", "HSE06 single point in our DFT code, 4 runs (164 atoms): 488 to 1,310 s each on 16 vCPUs (AMD EPYC, Intel Xeon)."]}